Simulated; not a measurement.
{"formula": "Cs3Eu4Cl12", "space_group": "Im-3", "property": "relaxed structure and formation energy", "method": {"name": "r²SCAN+rVV10", "program": "dft"}, "notes": ["A learned potential took the relaxation's first steps, and DFT finished it. No distortion of lower symmetry was looked for, except any that an order of spins or orbitals brings, so the crystal may be unstable against one.", "The hull is built from a list of measured and predicted phases of these elements, in the same method. Most of those were relaxed by a learned potential and then loosely by DFT, which in a few left the potential's cell as it was.", "The states at the Fermi level are averaged over about 0.1 eV.", "The formation energy is relative to bcc Cs, distorted bcc Eu (antiferromagnetic in r²SCAN+rVV10) and Cl₂ molecules.", "Our list of phases has no other structure of this formula, so none was compared.", "r²SCAN puts Eu's filled 4f levels too high, which narrows the gap of a compound of divalent Eu or closes it, and its volume can be 5% too small.", "Going by its formulas, the lowest mixture of competing phases holds more trivalent Eu than the crystal does. r²SCAN binds that ion too weakly, and so puts the crystal too low against that mixture, by up to about 30 meV per atom.", "Without a U, r²SCAN+rVV10 can turn an insulating oxide or halide with moments into a metal."], "caution": "Some of these results are doubtful; see the notes after them.", "structure": {"cell": {"a": 11.059}, "sites": [["Cs", "6b", 0, 0.5, 0.5], ["Eu", "8c", 0.25, 0.25, 0.25], ["Cl", "24g", 0, 0.2378, 0.2804]], "relaxed_in": "r²SCAN+rVV10", "before_relaxation": {"source": "a guess, made by putting other elements into another crystal's structure, and relaxing or resizing it with learned potentials", "space_group": "Im-3", "cell": {"a": 11.177}, "sites": [["Cs", "6b", 0, 0.5, 0.5], ["Eu", "8c", 0.25, 0.25, 0.25], ["Cl", "24g", 0, 0.2408, 0.2771]]}}, "values": {"formation_energy_eV_per_atom": -2.644, "energy_above_hull_meV_per_atom": 9, "cohesive_energy_eV_per_atom": 4.1, "band_gap_eV": 0.0, "states_at_fermi_level_per_eV_per_atom": 0.89, "unenhanced_sommerfeld_coefficient_mJ_per_K2_per_mol_of_atoms": 2.1, "density_g_per_cm3": 3.52, "volume_Å3_per_atom": 35.6, "magnetic_order": "ferromagnetic", "kind_of_order_is_decided_in_this_method": false, "net_moment_μB_per_formula_unit": 27.0, "dimensions_of_bonding": 3, "is_polar": false, "nearest_neighbours_Å": {"Eu–Cl": 2.79, "Cs–Cl": 3.58}, "neighbours": {"Cs": "12 Cl (4 at 3.58, 4 at 3.78 and 4 at 4.25 Å) [CsCl₁₂ cuboctahedron]", "Eu": "6 Cl at 2.79 Å [EuCl₆ octahedron, angles 86 to 94°]", "Cl": "2 Eu at 2.79 Å (165° apart) and 3 Cs (1 at 3.58, 1 at 3.78 and 1 at 4.25 Å)"}, "lowest_mixture_of_other_formulas": [{"formula": "Eu6Cl13", "space_group": "C2/c", "share_of_atoms": 0.5, "formation_energy_eV_per_atom": -2.831, "structure_is_by_analogy": true}, {"formula": "CsCl", "space_group": "Pm-3m", "share_of_atoms": 0.316, "formation_energy_eV_per_atom": -2.341, "structure_is_from": "the Materials Project"}, {"formula": "Eu2Cl5", "space_group": "C2/c", "share_of_atoms": 0.184, "formation_energy_eV_per_atom": -2.708, "structure_is_by_analogy": true}], "energy_above_that_mixture_meV_per_atom": 9}, "notes_on_the_results": {"notes": ["Through its 6 Cl, Eu shares corners with 6 Eu (Eu–Cl–Eu 165°). That count leaves out Cs.", "The relaxed crystal is itself among the listed phases, one built by analogy with a form of Cs₃Pb₄Cl₁₂.", "The magnetic order is undecided, since the lowest states are too close to rank with confidence.", "r²SCAN+rVV10 can choose the wrong magnetic order in a metal."], "on_the_method": {"known_error": "On compounds with a large volume per atom in our tests, it missed measured formation enthalpies by 0.06 eV per atom and volumes by 1.7% on average. Its competing phases and elements may have used any of our builds. Put on one zero, their energies agreed within 0.13 meV per atom in nine of ten, but about one magnetic run in fifty ended in another state."}}, "run_times": {"relaxation_and_ground_state": ["The learned potential PET-OMat, first guess at the structure, which DFT may not use (19 atoms): 8 s on 4 vCPUs (Intel Xeon).", "r²SCAN+rVV10 single point, 2 runs (19 atoms, 3×3×3 k-mesh, spin-polarised): 25 s (light settings) and 33 s on 4 vCPUs (Intel Xeon).", "r²SCAN+rVV10 single point, 9 runs (spin-polarised, light settings): from 8 s (19 atoms, 3×3×3 k-mesh) to 41 s (38 atoms, 32 k-points) on 16 vCPUs, summing to 3.0 min.", "r²SCAN+rVV10 relaxation, 4 runs (spin-polarised): from 33 s (19 atoms, 4×4×4 k-mesh, 5 steps) to 2.9 min (38 atoms, 108 k-points, 3 steps) on 16 vCPUs (Intel Xeon), summing to 5.5 min.", "r²SCAN+rVV10 single point with band energies, 2 runs (19 atoms, 6×6×6 k-mesh, spin-polarised): 23 s (bands at 14 k-points) and 68 s (bands at 38 k-points) on 16 vCPUs.", "Together these used 2.7 vCPU-hours."]}}